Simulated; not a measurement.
{"formula": "Sr2ZnSn2OS6", "space_group": "P-42_1m", "property": "an insulator's optical gap, which is its quasiparticle gap less the exciton's binding", "method": {"name": "G₀W₀ with the Wannier–Mott model, starting from the crystal as relaxed in r²SCAN", "program": "dft", "as_run": ["Optical gap by G₀W₀, with the Wannier–Mott model in place of the Bethe–Salpeter equation, in the DFT code, from r²SCAN's states on its structure from r²SCAN. Spin–orbit coupling, phonons and the ions' screening are left out."], "by_quantity": ["optical gap: G₀W₀ and the Wannier–Mott model, for the lowest exciton, which may be dark or indirect; with the binding by the Wannier–Mott model"], "in_general": "The lowest singlet exciton's binding energy is taken off G₀W₀'s gap from r²SCAN, which copper can make 1 eV too low. Spin–orbit coupling, phonons and the ions' screening are left out. The result missed 45 measured optical gaps above 3 eV by 0.4 eV on average, against HSE06's 0.8. It was 0.3 eV too high in d⁰ and f⁰ oxides under 5 eV, probably partly because our basis is incomplete, and averaged 0.3 too low above 5 eV. The DFT code calculates the quasiparticle levels and solves the equation. Our own scripts extrapolate both in k-points and basis, subtract the binding from the gap, and use the Wannier–Mott formula for an exciton that is too wide.", "caveats": ["No parameter was fitted to measurement, but r²SCAN is G₀W₀'s usual start here because it came nearest to measured gaps in tests, which may have included this crystal."]}, "notes": ["Optical gap by G₀W₀, with the Wannier–Mott model in place of the Bethe–Salpeter equation, in the DFT code, from r²SCAN's states on its structure from r²SCAN. Spin–orbit coupling, phonons and the ions' screening are left out."], "caution": "Some of these results are doubtful; see the notes after them.", "values": {"optical_gap_by_G₀W₀_and_the_Wannier–Mott_model_in_eV": "3.66 (with the binding by the Wannier–Mott model)", "energy_of_the_lowest_direct_exciton_by_G₀W₀_and_the_Wannier–Mott_model_in_eV": 3.67, "excess_of_the_least_direct_gap_over_the_band_gap_by_G₀W₀_before_the_exciton_in_eV": 0.01, "binding_energy_of_the_exciton_that_the_optical_gap_counts_in_eV": "0.12 (by the Wannier–Mott model)", "band_gap_by_G₀W₀_before_the_exciton_in_eV": 3.78, "is_found_to_have_a_dark_or_weak_lowest_exciton_with_no_bright_line_within_0.4_eV_(counted_as_no_if_its_brightness_isn't_calculated)": false}, "structure": {"cell": {"a": 9.702, "c": 6.367}, "sites": [["Sr", "4e", 0.1569, 0.6569, 0.4906], ["Zn", "2a", 0, 0, 0], ["Sn", "4e", 0.3669, 0.8669, 0.931], ["O", "2c", 0, 0.5, 0.2094], ["S", "4e", 0.3662, 0.8662, 0.2978], ["S", "8f", 0.0631, 0.1635, 0.2489]], "relaxed_in": "r²SCAN", "starting_structure": "a measured one from the Crystallography Open Database"}, "notes_on_the_results": {"notes": ["Band gap by G₀W₀: 3.78 eV, indirect, from M to Γ. The least direct gap is 3.79 eV, at Γ. Other k-points, in another valley or along a flat band, lie so near an edge in energy that whether the gap is direct is too close to tell. Taken at face value, the valence band is 0.01 eV lower at Γ than at M.", "The exciton is too wide for the equation's k-meshes, so its binding there isn't settled. The Wannier–Mott model stands in, with r²SCAN's masses and an electronic permittivity of 4.62 by perturbation theory. It gives a binding energy of 0.12 eV. The exciton's brightness isn't calculated.", "Optical gap: 3.66 eV, with a numerical error of about 0.08 eV. The binding energy is taken off the band gap, which lies a little under the least direct one."], "on_the_method": {"caveats": ["The exciton is too wide for the equation's k-meshes, so its binding there isn't settled. The Wannier–Mott model stands in, with r²SCAN's masses and an electronic permittivity of 4.62 by perturbation theory. It gives a binding energy of 0.12 eV."], "uncertainty_of_the_calculation": {"optical gap": "0.08 eV"}}}, "run_times": {"this_calculation": ["G₀W₀@r²SCAN quasiparticle energies with their ground state, 3 runs (24 atoms): from 2.0 min (12 k-points, 1,463 bands, 100 eV screening cutoff) to 3.0 min (2 k-points, 3,010 bands, 165 eV screening cutoff) on 16 vCPUs, summing to 7.7 min.", "G₀W₀@r²SCAN quasiparticle energies with their ground state, 2 runs (24 atoms, 2 k-points): 42 s (1,463 bands, 100 eV screening cutoff) and 92 s (1,590 bands, 105 eV screening cutoff) on 4 vCPUs (AMD EPYC).", "G₀W₀@r²SCAN quasiparticle energies with their ground state (24 atoms, 2 k-points, 5,831 bands, 260 eV screening cutoff): 2.0 min on 60 vCPUs (AMD EPYC).", "r²SCAN single point with band energies (24 atoms, 16 k-points, bands at 3 k-points): 15 s on 4 vCPUs (AMD EPYC).", "r²SCAN single point with band energies, 2 runs (24 atoms, 72 k-points): 18 s (bands at 8 k-points) and 27 s (bands at 53 k-points) on 16 vCPUs.", "r²SCAN DFPT permittivity and Born charges with their ground state (24 atoms, 54 k-points, 360-point k-mesh for the field's response in a reduced basis): 6.7 min on 16 vCPUs (AMD EPYC).", "BSE@r²SCAN singlet and triplet excitons with their ground state and RPA screening, 4 runs (24 atoms, 18 valence and 4 conduction bands, 481 empty bands in the screening, 50 eV screening cutoff): from 56 s (8 k-points) to 8.7 min (64 k-points) on 16 vCPUs (AMD EPYC), summing to 14 min.", "r²SCAN+SOC single point with band energies (24 atoms, 16 k-points, with a search for the band edges over many further k-points): 33 s on 16 vCPUs (AMD EPYC).", "Together these used 10 vCPU-hours."]}}